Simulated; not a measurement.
{"formula": "C16H17N3O4", "space_group": "P-1", "property": "point defect", "of": {"defect": "F on O's site", "site": ["O", "2i", 0.469, 0.3896, 0.6815]}, "method": {"name": "r²SCAN+rVV10 supercell at one k-point, searched from several starting structures in PBEsol, relaxed in VASP, given its energies by single points in our DFT code, corrected for its size, and set against HSE06's band edges", "program": "VASP 6.6.1 for the supercells' structures, with our DFT code for their energies, our DFT code for the band edges and the permittivity, and pydefect 0.10.1 for the correction", "known_error": "Twenty donors' levels were 0.15 eV from measured ones on average, but the seven deeper than 0.1 eV were 0.4 off and the worst 1.4; formation energies were 0.5 eV off for Schottky and Frenkel pairs, nearly all in halides, and a like calculation of neutral oxygen vacancies was 0.8 eV off. All those tests but the oxygen vacancies' had VASP's energies for the supercells, and not our DFT code's. The cells weren't relaxed again in our DFT code, which would usually change the energies only slightly."}, "caution": "Some of these results are doubtful; see the notes after them.", "values": {"host_band_gap_eV": 2.6, "stable_charges": [1, 0], "further_charges_may_be_stable": true, "transition_levels": [{"charges": "+1/0", "above_valence_band_eV": null, "below_conduction_band_eV": null}], "formation_energy_with_fermi_level_at_valence_band_top_eV": {"+1": -0.23, "0": null}, "formation_energy_with_fermi_level_in_mid_gap_eV": 1.07, "growth_for_these_energies": {"chemical_potentials_from_elements_at_0_K_eV": {"F": -3.9, "O": -2.56}, "in_equilibrium_with": ["the phases into which the crystal would decompose, in its place", "elemental C", "solid H₂O from the Materials Project", "solid NH₃·H₂O", "solid CH₄ from the Materials Project", "solid NH₄F from the Materials Project"]}}, "structure": {"cell": {"a": 6.433, "b": 10.534, "c": 11.297, "alpha": 75.4, "beta": 85.52, "gamma": 75.97}, "sites": [["C", "2i", 0.0132, 0.2473, 0.4899], ["C", "2i", 0.0337, 0.4007, 0.1616], ["C", "2i", 0.0885, 0.3145, 0.5696], ["C", "2i", 0.0944, 0.0823, 0.3674], ["C", "2i", 0.0974, 0.746, 0.9798], ["C", "2i", 0.1161, 0.2192, 0.0563], ["C", "2i", 0.1223, 0.8887, 0.6577], ["C", "2i", 0.1196, 0.4701, 0.2389], ["C", "2i", 0.1609, 0.1511, 0.4412], ["C", "2i", 0.1796, 0.5669, 0.874], ["C", "2i", 0.1792, 0.2948, 0.1254], ["C", "2i", 0.2042, 0.7223, 0.5407], ["C", "2i", 0.2434, 0.6402, 0.9453], ["C", "2i", 0.2708, 0.0999, 0.0268], ["C", "2i", 0.2718, 0.7893, 0.6151], ["C", "2i", 0.4533, 0.7391, 0.2387], ["H", "2i", 0.1481, 0.8037, 0.0347], ["H", "2i", 0.1904, 0.4396, 0.7034], ["H", "2i", 0.2068, 0.0062, 0.3312], ["H", "2i", 0.2611, 0.3009, 0.5771], ["H", "2i", 0.2489, 0.0908, 0.9347], ["H", "2i", 0.246, 0.0073, 0.0907], ["H", "2i", 0.2968, 0.4858, 0.8474], ["H", "2i", 0.329, 0.1282, 0.4634], ["H", "2i", 0.3172, 0.6453, 0.5057], ["H", "2i", 0.3432, 0.2694, 0.1556], ["H", "2i", 0.2863, 0.7812, 0.2609], ["H", "2i", 0.4087, 0.6144, 0.9734], ["H", "2i", 0.4356, 0.1047, 0.0366], ["H", "2i", 0.4368, 0.7637, 0.643], ["H", "2i", 0.4653, 0.7331, 0.1428], ["H", "2i", 0.4484, 0.1933, 0.7508], ["H", "2i", 0.4363, 0.5525, 0.3098], ["O", "2i", 0.0635, 0.0492, 0.7701], ["O", "2i", 0.3143, 0.4524, 0.2514], ["O", "2i", 0.3919, 0.9519, 0.7352], ["O", "2i", 0.469, 0.3896, 0.6815], ["N", "2i", 0.0266, 0.4481, 0.7019], ["N", "2i", 0.0491, 0.6122, 0.3716], ["N", "2i", 0.197, 0.9674, 0.7265]], "relaxed_in": "r²SCAN+rVV10", "starting_structure": "a measured one from the Crystallography Open Database"}, "ground_state": {"method": "r²SCAN+rVV10", "program": "our DFT code", "energy_above_hull_meV_per_atom": 289, "magnetic_order": "none"}, "notes_on_the_results": {"notes": ["Charges from +1 to −1 were calculated, in a supercell of 160 atoms whose images lie 10.9 Å apart. There, at one mean-value k-point, away from Γ, VASP relaxed eleven defect structures with PBEsol, and then, with r²SCAN+rVV10, the best at each charge that the defect held. A relaxation stops, often at its first step in the second functional, once it is predicted to gain under 4 meV more in the first or 8 meV in the second, and that gain is counted. One that runs out of steps may have up to 50 meV left. The size correction (after Kumagai and Oba) uses a static permittivity of 2.8 to 5.5 by axis. Of three sites it is on the one that is lowest at a charge of +1, by 0.56 and 1.05 eV in PBEsol. Its other charges were started only there, and on another site its levels may differ. Of the four sites that O has, only three were calculated.", "Aligned by the mean electrostatic potential, HSE06's valence-band top lies 0.31 eV below r²SCAN+rVV10's, and its conduction-band bottom 0.38 eV above r²SCAN+rVV10's, whose gap is 1.91 eV with the supercell's settings. Unless it is said below, a deep level stays put while those edges move, so its depth changes by that edge's shift.", "The formation energies and levels are from single points in our DFT code with r²SCAN+rVV10, at the same k-point, on the structures that VASP relaxed: the perfect cell's and the defect's at a charge of +1. The elements' energies are our DFT code's too, as the chemical potentials are. The structures, the spins, the orbitals that decide which states count and the band masses are VASP's. So are r²SCAN's own gap and band edges above.", "The level (+1/0) isn't settled: at a charge of 0, no state was found that holds its electron, but with a calculated band mass of 3.6 free-electron masses that would be bound too tightly for a hydrogen-like model. It isn't known whether the defect can turn negative.", "At a charge of +1, it has 1 C at 1.44 Å, where O had 1 H at 0.99 Å and 1 C at 1.42 Å (of which 1 H is now 1.99 Å away), and one H atom has moved 1.0 Å away from the defect's site.", "By these energies the crystal can't form from H₂, N₂ and O₂ at 1000 K and 1 bar (−0.71 eV for H, −1.03 eV for N and −1.10 eV for O), so, of the growths that its competing phases allow, the one that needs the least of those gases is taken, whether or not it is the best. These energies put the crystal 289 meV per atom above its competing phases of other formulas, so it is taken as level with them, which narrows the chemical potentials' range or fixes them.", "At a charge of −1 the extra electrons spread widely from each of the search's usual starting structures that settled in PBEsol, whose conduction band lies too low. So three distorted starting structures were relaxed again at a k-point where that band lies 0.05 eV higher. None gave a settled structure with those electrons localised in the gap. A DX centre isn't ruled out.", "These further numbers aren't settled. With a calculated band mass of 3.6 free-electron masses, a hydrogen-like model would bind the electron at a charge of 0 by roughly 3.5 eV, though it doesn't hold for so tight an orbit.", "These numbers aren't settled, and are only for information. With the Fermi level at the valence-band top, the formation energy came out at 2.12 eV or less at a charge of 0. A bound isn't a run's energy, but that of the next charge with a weakly bound carrier added.", "With the Fermi level less than 0.23 eV above the valence-band top its energy is below zero, so it would form until it had pushed the Fermi level back. No growth is in equilibrium with so unstable a crystal. Its own atoms' chemical potentials are on average 0.29 eV higher than those that are used, and one element's may be many times that, which would shift the formation energies, but not the levels. The supercell's shape and volume were held, and the strain around this F reaches its images, so the formation energies may be too high or too low.", "Only the nearest neighbours are listed, so longer bonds may be left out. HSE06 often makes so wide a gap too narrow, by a few tenths of an eV or, in the widest, by over 2 eV, so levels may lie further from one edge or both than is given, and one just inside the true gap may be missed. The edges' error also passes into the formation energies of charged states, and of those with a shallow or localised carrier.", "The remaining notes are on the crystal's structure and ground state.", "Its volume ends 9% smaller than in the measured structure from which it began. The calculation leaves out thermal and zero-point expansion.", "In our tests on crystals of molecules, so narrow a gap in r²SCAN+rVV10 was typically 25 to 40% narrower than HSE06's, which may itself be too narrow."]}, "run_times": {"this_property": ["Our DFT code, r²SCAN single point, 2 runs (80 atoms): 12 s (16 k-points) and 54 s (72 k-points) on 16 vCPUs (Intel Xeon).", "Our DFT code, r²SCAN single point with band energies, 4 runs (80 atoms): from 9 s (16 k-points, bands at 15 k-points) to 22 s (16 k-points, bands at 89 k-points) on 16 vCPUs (AMD EPYC), summing to 61 s.", "Our DFT code, HSE06 single point with band energies (80 atoms, 12 k-points, bands at 2 k-points): 3.6 min on 32 vCPUs (Intel Xeon).", "Our DFT code, r²SCAN DFPT Γ-point phonons, permittivity and Born charges with their ground state (80 atoms, 24 k-points, further k-points of its own for the field's response): 4.1 min on 16 vCPUs (AMD EPYC).", "pydefect, finite-size charge corrections, 10 runs: 2 to 4 s each on 4 vCPUs, summing to 27 s.", "Our DFT code, r²SCAN+rVV10 single point, 2 runs (160 atoms, 1 k-point): 2.0 min and 2.2 min (charged cell) on 4 vCPUs (Intel Xeon).", "Our DFT code, r²SCAN+rVV10 single point with band energies (80 atoms, 40 k-points, bands at 4 k-points): 63 s on 16 vCPUs (Intel Xeon).", "Its runs, timed or not, include those on the perfect crystal, and any on an element, but not those behind its hull of competing phases."]}}